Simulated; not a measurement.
{"formula": "CuGaO2", "space_group": "R-3m", "property": "formation and cohesive energy", "units": {"formation energy": "eV per atom", "cohesive energy": "eV per atom"}, "notes": ["These energies are for 0 K, without zero-point motion, and without spin–orbit coupling unless their method names it.", "The starting structure is a calculated one from the Materials Project, with 4 atoms in the primitive cell.", "A method without structure_from relaxed the crystal itself. Its time sums all of its runs on this crystal, with any search of magnetic orders. A method with structure_from starts from that ground state, whose runs its time leaves out, and so does one with relaxed_again_from, which then relaxes the crystal by its own method. Runs on elements and free atoms, which many crystals share, are mostly left out too. Machines differ, so like runs' times can differ severalfold. K-points are counted before symmetry."], "calculated": {"the local density approximation": [{"method": "LDA", "program": "our DFT code", "notes": ["Its PAW files were made for PBE, and in tests two programs' LDA formation energies typically differed by 0.01 eV per atom, and by 0.02 in oxides."], "values": {"formation energy": -1.585}, "vCPU_hours": 0.043, "longest_run": "Our DFT code, LDA relaxation (4 atoms, 256 k-points, 5 steps): 6 s on 4 vCPUs (AMD EPYC)"}], "GGAs": [{"method": "BLYP", "program": "our DFT code", "values": {"formation energy": -1.356}, "vCPU_hours": 0.052, "longest_run": "Our DFT code, BLYP relaxation (4 atoms, 256 k-points, 8 steps): 10 s on 4 vCPUs (AMD EPYC)"}, {"method": "PBE", "program": "our DFT code", "values": {"formation energy": -1.301}, "vCPU_hours": 0.07, "longest_run": "Our DFT code, PBE relaxation (4 atoms, 400 k-points, 8 steps): 20 s on 4 vCPUs (Intel Xeon)"}, {"method": "PBEsol", "program": "our DFT code", "values": {"formation energy": -1.375}, "vCPU_hours": 0.072, "longest_run": "Our DFT code, PBEsol relaxation (4 atoms, 400 k-points, 5 steps): 15 s on 4 vCPUs (Intel Xeon)"}, {"method": "revPBE", "program": "our DFT code", "values": {"formation energy": -1.18}, "vCPU_hours": 0.071, "longest_run": "Our DFT code, revPBE relaxation (4 atoms, 400 k-points, 8 steps): 22 s on 4 vCPUs (Intel Xeon)"}, {"method": "RPBE", "program": "our DFT code", "values": {"formation energy": -1.172}, "vCPU_hours": 0.066, "longest_run": "Our DFT code, RPBE relaxation (4 atoms, 400 k-points, 8 steps): 22 s on 4 vCPUs (Intel Xeon)"}], "GGAs with dispersion forces": [{"method": "BEEF-vdW", "program": "VASP 6.6.1", "values": {"formation energy": -1.311}}, {"method": "optB86b-vdW", "program": "VASP 6.6.1", "values": {"formation energy": -1.443}}, {"method": "optB88-vdW", "program": "VASP 6.6.1", "values": {"formation energy": -1.493}}, {"method": "PBE+D3", "program": "our DFT code", "values": {"formation energy": -1.32}, "vCPU_hours": 0.067, "longest_run": "Our DFT code, PBE+D3 relaxation (4 atoms, 400 k-points, 5 steps): 13 s on 4 vCPUs (Intel Xeon)"}, {"method": "rev-vdW-DF2", "program": "VASP 6.6.1", "values": {"formation energy": -1.432}}, {"method": "revPBE+D3", "program": "our DFT code", "values": {"formation energy": -1.219}, "vCPU_hours": 0.057, "longest_run": "Our DFT code, revPBE+D3 relaxation (4 atoms, 400 k-points, 7 steps): 10 s on 4 vCPUs (AMD EPYC)"}, {"method": "rVV10", "program": "VASP 6.6.1", "values": {"formation energy": -1.437}}, {"method": "vdW-DF-cx", "program": "VASP 6.6.1", "values": {"formation energy": -1.402}}, {"method": "vdW-DF2", "program": "VASP 6.6.1", "values": {"formation energy": -1.477}}, {"method": "vdW-DF3-opt2", "program": "VASP 6.6.1", "values": {"formation energy": -1.46}}], "meta-GGAs": [{"method": "LAK", "program": "VASP 6.6.1", "values": {"formation energy": -1.592}}, {"method": "MS2", "program": "VASP 6.6.1", "values": {"formation energy": -1.332}}, {"method": "revTPSS", "program": "VASP 6.6.1", "notes": ["In our tests this functional took one or more elements, which it isn't run on, to energies that seem too low by over 0.1 eV per atom. A compound could do the same."], "values": {"formation energy": -1.3}}, {"method": "r²SCAN", "program": "our DFT code", "values": {"formation energy": -1.509, "cohesive energy": 4.61}, "vCPU_hours": 0.032, "longest_run": "Our DFT code, r²SCAN single point (4 atoms, 256 k-points, spin-polarised): 4 s on 4 vCPUs (AMD EPYC)"}, {"method": "r²SCAN+D3", "program": "our DFT code", "values": {"formation energy": -1.519}, "vCPU_hours": 0.053, "longest_run": "Our DFT code, r²SCAN+D3 single point (4 atoms, 256 k-points, spin-polarised): 14 s on 4 vCPUs (Intel Xeon)"}, {"method": "r²SCAN+D4", "program": "our DFT code", "values": {"formation energy": -1.543}, "vCPU_hours": 0.046, "longest_run": "Our DFT code, r²SCAN+D4 single point (4 atoms, 256 k-points, spin-polarised): 12 s on 4 vCPUs (Intel Xeon)"}, {"method": "r²SCAN+rVV10", "program": "our DFT code", "values": {"formation energy": -1.553, "cohesive energy": 4.77}, "vCPU_hours": 0.054, "longest_run": "Our DFT code, r²SCAN+rVV10 relaxation (4 atoms, 256 k-points, 5 steps): 15 s on 4 vCPUs (AMD EPYC)"}, {"method": "SCAN", "program": "VASP 6.6.1", "values": {"formation energy": -1.485}}], "hybrid functionals": [{"method": "B3LYP", "program": "our DFT code", "values": {"formation energy": -1.501}, "vCPU_hours": 0.38, "longest_run": "Our DFT code, B3LYP relaxation (4 atoms, 196 k-points, 6 steps): 34 s on 16 vCPUs (AMD EPYC)"}, {"method": "HSE06", "program": "our DFT code", "values": {"formation energy": -1.43}, "vCPU_hours": 0.45, "longest_run": "Our DFT code, HSE06 single point with band energies (4 atoms, 432 k-points, bands at 1 k-point): 41 s on 16 vCPUs (Intel Xeon)"}, {"method": "HSE06+D3", "program": "our DFT code", "values": {"formation energy": -1.433}, "vCPU_hours": 0.29, "longest_run": "Our DFT code, HSE06 single point with band energies (4 atoms, 432 k-points, bands at 3 k-points): 26 s on 16 vCPUs (AMD EPYC)"}, {"method": "HSEsol", "program": "our DFT code", "values": {"formation energy": -1.498}, "vCPU_hours": 0.3, "longest_run": "Our DFT code, HSEsol relaxation (4 atoms, 196 k-points, 5 steps): 29 s on 16 vCPUs (AMD EPYC)"}, {"method": "PBE0", "program": "our DFT code", "values": {"formation energy": -1.444}, "vCPU_hours": 0.39, "longest_run": "Our DFT code, PBE0 single point with band energies (4 atoms, 432 k-points, bands at 1 k-point): 30 s on 16 vCPUs (AMD EPYC)"}, {"method": "r²SCAN0", "program": "our DFT code", "values": {"formation energy": -1.594}, "vCPU_hours": 0.3, "longest_run": "Our DFT code, r²SCAN0 relaxation (4 atoms, 196 k-points, 4 steps): 40 s on 16 vCPUs (AMD EPYC)"}, {"method": "r²SCANh", "program": "our DFT code", "values": {"formation energy": -1.545}, "vCPU_hours": 0.27, "longest_run": "Our DFT code, r²SCANh relaxation (4 atoms, 196 k-points, 4 steps): 35 s on 16 vCPUs (AMD EPYC)"}]}, "without_a_value": [{"methods": ["AM05 in VASP"], "why": "It ran, and gave no value of this that we count. Its report says: Elemental O couldn't be calculated in AM05, so there is no formation energy."}, {"methods": ["r²SCAN-L in VASP"], "why": "Our set-up doesn't run it."}, {"methods": ["OFR2 in VASP"], "why": "Our set-up doesn't run it."}], "notes_on_the_results": {"notes_on_several_methods": [{"methods": ["r²SCAN", "r²SCAN+D3", "r²SCAN+D4", "r²SCAN+rVV10"], "note": "r²SCAN binds monovalent Cu in oxides too weakly against divalent Cu and the metal."}]}}